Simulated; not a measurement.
{"formula": "RbTiO(AsO4)", "space_group": "Pna2_1", "property": "formation and cohesive energy", "units": {"formation energy": "eV per atom", "cohesive energy": "eV per atom"}, "notes": ["The measured volume is a single paper's, mostly at room temperature, and other papers' can differ from it by 1 or 2%.", "These energies are for 0 K, without zero-point motion, and without spin–orbit coupling unless their method names it.", "The starting structure is a measured one from the Crystallography Open Database, with 64 atoms in the primitive cell.", "A method without structure_from relaxed the crystal itself. Its time sums all of its runs on this crystal, with any search of magnetic orders. A method with structure_from starts from that ground state, whose runs its time leaves out, and so does one with relaxed_again_from, which then relaxes the crystal by its own method. Runs on elements and free atoms, which many crystals share, are mostly left out too. Machines differ, so like runs' times can differ severalfold. K-points are counted before symmetry."], "calculated": {"the local density approximation": [{"method": "LDA", "program": "dft", "notes": ["Its PAW files were made for PBE, and in tests two programs' LDA formation energies typically differed by 0.01 eV per atom, and by 0.02 in oxides."], "values": {"formation energy": -2.434}, "volume_above_measured_percent": -3.7, "vCPU_hours": 1.0, "longest_run": "LDA single point (64 atoms, 12 k-points, spin-polarised): 59 s on 16 vCPUs (Intel Xeon)"}], "GGAs": [{"method": "BLYP", "program": "dft", "values": {"formation energy": -2.181}, "volume_above_measured_percent": 7.6, "vCPU_hours": 1.2, "longest_run": "BLYP relaxation (64 atoms, 12 k-points, 10 steps): 94 s on 16 vCPUs (Intel Xeon)"}, {"method": "PBE", "program": "dft", "values": {"formation energy": -2.132}, "volume_above_measured_percent": 4.3, "vCPU_hours": 0.93, "longest_run": "PBE relaxation (64 atoms, 12 k-points, 9 steps): 54 s on 16 vCPUs (Intel Xeon)"}, {"method": "PBEsol", "program": "dft", "values": {"formation energy": -2.202}, "volume_above_measured_percent": 0.0, "vCPU_hours": 1.2, "longest_run": "PBEsol single point (64 atoms, 12 k-points, spin-polarised): 76 s on 16 vCPUs (Intel Xeon)"}, {"method": "revPBE", "program": "dft", "values": {"formation energy": -1.994}, "volume_above_measured_percent": 7.6, "vCPU_hours": 1.2, "longest_run": "revPBE relaxation (64 atoms, 12 k-points, 9 steps): 88 s on 16 vCPUs (Intel Xeon)"}, {"method": "RPBE", "program": "dft", "values": {"formation energy": -1.987}, "volume_above_measured_percent": 8.7, "vCPU_hours": 1.1, "longest_run": "RPBE single point (64 atoms, 12 k-points, spin-polarised): 64 s on 16 vCPUs (Intel Xeon)"}], "GGAs with dispersion forces": [{"method": "PBE+D3", "program": "dft", "values": {"formation energy": -2.166}, "volume_above_measured_percent": 1.4, "vCPU_hours": 1.3, "longest_run": "PBE+D3 single point (64 atoms, 12 k-points, spin-polarised): 77 s on 16 vCPUs (Intel Xeon)"}, {"method": "revPBE+D3", "program": "dft", "values": {"formation energy": -2.067}, "volume_above_measured_percent": 1.9, "vCPU_hours": 1.5, "longest_run": "revPBE+D3 single point (64 atoms, 54 k-points): 2.3 min on 16 vCPUs (Intel Xeon)"}], "meta-GGAs": [{"method": "r²SCAN", "program": "dft", "values": {"formation energy": -2.347, "cohesive energy": 5.16}, "volume_above_measured_percent": 0.4, "vCPU_hours": 1.5, "longest_run": "r²SCAN single point (64 atoms, 12 k-points, spin-polarised): 92 s on 16 vCPUs (Intel Xeon)", "notes_on_the_results": {"notes": ["Its formation energy is from bcc Rb (space group Im-3m), ω-Ti (space group P6/mmm, lower in r²SCAN than its usual form), black As (space group Cmce, not its usual form) and O₂ molecules."]}}, {"method": "r²SCAN+D3", "program": "dft", "values": {"formation energy": -2.369}, "volume_above_measured_percent": -0.8, "vCPU_hours": 1.3, "longest_run": "r²SCAN+D3 single point (64 atoms, 12 k-points, spin-polarised): 1.7 min on 16 vCPUs (Intel Xeon)"}, {"method": "r²SCAN+D4", "program": "dft", "values": {"formation energy": -2.38}, "volume_above_measured_percent": -0.5, "vCPU_hours": 1.4, "longest_run": "r²SCAN+D4 single point (64 atoms, 54 k-points): 84 s on 16 vCPUs (Intel Xeon)"}, {"method": "r²SCAN+rVV10", "program": "dft", "values": {"formation energy": -2.393, "cohesive energy": 5.27}, "volume_above_measured_percent": -1.0, "vCPU_hours": 1.3, "longest_run": "r²SCAN+rVV10 single point (64 atoms, 12 k-points, spin-polarised): 89 s on 16 vCPUs (Intel Xeon)", "notes_on_the_results": {"notes": ["Its formation energy is from bcc Rb (space group Im-3m), ω-Ti (space group P6/mmm, lower in r²SCAN+rVV10 than its usual form), grey As (space group R-3m) and O₂ molecules."]}}], "hybrid functionals": [{"method": "B3LYP", "program": "dft", "values": {}, "volume_above_measured_percent": 3.5, "vCPU_hours": 3.7, "longest_run": "B3LYP single point with band energies (64 atoms, 8 k-points, bands at 1 k-point): 2.0 min on 32 vCPUs (Intel Xeon)"}, {"method": "HSE06", "program": "dft", "values": {"formation energy": -2.234}, "volume_above_measured_percent": 0.6, "vCPU_hours": 3.7, "longest_run": "HSE06 relaxation (64 atoms, 4 k-points, 7 steps): 2.1 min on 32 vCPUs (Intel Xeon)", "notes_on_the_results": {"notes": ["Its formation energy is from bcc Rb (space group Im-3m), ω-Ti (space group P6/mmm, ferrimagnetic in the lowest state that our search found in HSE06, unlike the real metal; HSE06 puts this form 38 meV per atom lower than hcp Ti), grey As (space group R-3m) and O₂ molecules."]}}, {"method": "HSE06+D3", "program": "dft", "values": {"formation energy": -2.268}, "volume_above_measured_percent": -2.6, "vCPU_hours": 3.2, "longest_run": "HSE06 single point with band energies (64 atoms, 8 k-points, bands at 1 k-point): 1.7 min on 32 vCPUs (Intel Xeon)", "notes_on_the_results": {"notes": ["Its formation energy is from bcc Rb (space group Im-3m), ω-Ti (space group P6/mmm, ferrimagnetic in the lowest state that our search found in HSE06+D3, unlike the real metal; HSE06+D3 puts this form 37 meV per atom lower than hcp Ti), grey As (space group R-3m) and O₂ molecules."]}}, {"method": "HSEsol", "program": "dft", "values": {"formation energy": -2.309}, "volume_above_measured_percent": -2.3, "vCPU_hours": 13, "longest_run": "HSEsol relaxation (64 atoms, 4 k-points, 7 steps): 12 min on 32 vCPUs (AMD EPYC)", "notes_on_the_results": {"notes": ["Its formation energy is from bcc Rb (space group Im-3m), ω-Ti (space group P6/mmm, ferrimagnetic in the lowest state that our search found in HSEsol, unlike the real metal; HSEsol puts this form 27 meV per atom lower than hcp Ti), black As (space group Cmce; HSEsol puts this form 19 meV per atom lower than grey As) and O₂ molecules."]}}, {"method": "PBE0", "program": "dft", "values": {}, "volume_above_measured_percent": 0.5, "vCPU_hours": 5.7, "longest_run": "PBE0 single point with band energies (64 atoms, 8 k-points, bands at 2 k-points): 5.8 min on 32 vCPUs (Intel Xeon)"}, {"method": "r²SCAN0", "program": "dft", "values": {}, "volume_above_measured_percent": -1.6, "vCPU_hours": 3.5, "longest_run": "r²SCAN0 relaxation (64 atoms, 4 k-points, 8 steps): 94 s on 32 vCPUs (AMD EPYC)"}, {"method": "r²SCANh", "program": "dft", "values": {}, "volume_above_measured_percent": -0.4, "vCPU_hours": 3.6, "longest_run": "r²SCANh relaxation (64 atoms, 4 k-points, 7 steps): 2.0 min on 32 vCPUs (Intel Xeon)"}]}}